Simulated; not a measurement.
{"reaction": "[Mo(OiPr)4]2 → 2 Mo(OiPr)4", "what": "Splitting the dimer of tetraisopropoxomolybdenum, in the gas", "ligands": {"OiPr": "isopropoxo"}, "about": "Each species is calculated as one uncharged molecule in vacuum, in its lowest form found, whatever its form in a real solid, liquid or vapour. Molecules are chosen to fill series, and some have never been made.", "series": ["Splitting the dimer of M(OiPr)4, in the gas", "Splitting the dimer of MoZ4, in the gas"], "method": {"program": "The DFT code, in Gaussian basis sets, with all electrons and scalar relativity (X2C).", "structures": "Shapes, conformers and spins were searched with the learned potential OrbMol-v2. The lowest few of each spin were then relaxed in PBE0-D3(BJ), which also gave the harmonic vibrations. That used x2c-TZVPPall on C and H, and the energies' basis on other atoms.", "energies": "Single points on those structures, each with a search for lower electronic states, in x2c-TZVPPall (quadruple zeta from K on) with added diffuse functions, and with no counterpoise correction. Open shells are unrestricted, and so is a singlet where that lowers it. Each species has the spin that is lowest in ωB97M-V, which is the main method. ωB97M(2) is a double hybrid. Its second-order term can fail badly for a partly filled d shell, above all in the first row.", "thermal_terms": "An ideal gas at 1 bar, of rigid rotors with PBE0-D3(BJ)'s unscaled harmonic vibrations. The entropy of modes under about 100 cm⁻¹ is damped by Grimme's formula. Only one conformer counts, so entropies and free energies of floppy molecules are rough. All the methods share these terms, and the spin–orbit shift.", "charges_and_bond_orders": "Intrinsic charges and spin populations come from the DFT code's own form of intrinsic atomic orbitals, and bond orders are Wiberg–Mayer indices in similar orbitals.", "spin_orbit_coupling": "Its shift is that of self-consistent two-component PBE0, in a triple-zeta basis with spin–orbit core potentials on heavy atoms. A light degenerate radical has its first-order lowering instead, and a free F, Cl or Br atom has its hydride's shift plus that lowering (an atom's from the DFT code's built-in PBE atom)."}, "check_against_measurements": "This reaction counts as unchecked, as the check had too few cases like it. On 20 measured enthalpies of splitting dimers (halides of Li, Na, K, Al, Ga, In, Sn and Fe, and Al2Me6), ωB97M-V is off by a mean of 5 kJ/mol (3.1%), and passes the marks that were set beforehand.", "check_of_the_search": "Of 139 random reactions that were searched again, with 2.5 times the effort and other random starts, 0 of 263 species and 2 of 32 saddles came out over 4 kJ/mol lower. The largest fall in a barrier was 41 kJ/mol (13%). The reaction enthalpies moved by a mean of 0.1 kJ/mol (0.04%). That leaves out 1 whose repeat hadn't ended.", "doubts": ["Some of these results are doubtful; see the notes after them."], "products_less_reactants": {"enthalpy_at_298_K_kJ_per_mol": {"ωB97M-V": 204.6, "PBE0-D3(BJ)": 184.4, "r²SCAN-D4": 176.1, "ωB97M(2)": 205.0}, "agreement": "The 4 values agree on its sign. They span 29 kJ/mol, or 14% of ωB97M-V's.", "its_parts_kJ_per_mol": {"ωB97M-V electronic energy": 213.8, "spin–orbit shift": -0.1, "PBE0-D3(BJ) zero-point energy": -11.6, "heating to 298 K": 2.4}, "PBE0-D3(BJ)_entropy_at_298_K_J_per_mol_K": 273, "ωB97M-V_Gibbs_energy_at_1_bar_kJ_per_mol": {"298 K": 123, "500 K": 70, "700 K": 18}, "D3(BJ)_dispersion's_part_of_PBE0's_value_kJ_per_mol": 73.9}, "ceilings_on_the_rate": {"method": "A rough ceiling, as no path was searched: the equilibrium constant, times the rate at which the two products would rejoin if every collision of hard spheres 5 Å across did so, and at most kT/h. A barrier to rejoining, a change of spin or the need to line up makes the real rate lower, perhaps by powers of ten. It's the forward rate alone, in the high-pressure limit, so a small molecule at a reactor's pressure can be far slower, and a surface far faster. The rates aren't checked against measurements, and an error of 10 kJ/mol changes one 8-fold at 300 °C. The methods share their entropies, whose error can be tenfold too, and isn't in the spread.", "200 °C": {"log10_of_the_rate_per_s": {"ωB97M-V": 0.7, "PBE0-D3(BJ)": 2.9, "r²SCAN-D4": 3.8, "ωB97M(2)": 0.7}, "spread_across_methods_in_powers_of_ten": 3.2, "in_ωB97M-V": {"set_by": "the products' parting", "ΔH_kJ_per_mol": 202, "log10_of_the_prefactor_of_exp(−ΔH/RT)_per_s": 23.0}}, "300 °C": {"log10_of_the_rate_per_s": {"ωB97M-V": 4.5, "PBE0-D3(BJ)": 6.4, "r²SCAN-D4": 7.1, "ωB97M(2)": 4.5}, "spread_across_methods_in_powers_of_ten": 2.6, "in_ωB97M-V": {"set_by": "the products' parting", "ΔH_kJ_per_mol": 201, "log10_of_the_prefactor_of_exp(−ΔH/RT)_per_s": 22.8}}, "400 °C": {"log10_of_the_rate_per_s": {"ωB97M-V": 7.2, "PBE0-D3(BJ)": 8.7, "r²SCAN-D4": 9.4, "ωB97M(2)": 7.1}, "spread_across_methods_in_powers_of_ten": 2.2, "in_ωB97M-V": {"set_by": "the products' parting", "ΔH_kJ_per_mol": 199, "log10_of_the_prefactor_of_exp(−ΔH/RT)_per_s": 22.6}}}, "species": [{"species": "[Mo(OiPr)4]2", "name": "tetraisopropoxomolybdenum dimer", "formula": "C24H56Mo2O8", "spin": "quintet", "⟨S²⟩_in_ωB97M-V": 6.014, "spins_tried": ["singlet", "quintet"], "electronic_energies_of_other_low_spins_over_this_one_kJ_per_mol": {"broken-symmetry singlet (a mixture of spins, with ⟨S²⟩ = 1.15 in ωB97M-V)": {"ωB97M-V": 13.7, "PBE0-D3(BJ)": -12.4, "r²SCAN-D4": -45.7, "ωB97M(2)": -25.6}}, "starts_relaxed": {"by the learned potential": 122, "by DFT, until clearly higher": 6}, "in_PBE0-D3(BJ)": {"bonds_to_the_centre": [{"ligand": "OiPr", "count": 4, "distances_Å": {"Mo–O": 1.883}, "bond_order": 0.92, "relaxed_force_constant_N_per_m": 361, "ligand's_intrinsic_charge_e": -0.36}, {"ligand": "OiPr", "count": 1, "binds": "bridging", "distances_Å": {"Mo–O": [1.971, 2.217]}, "sum_of_those_bonds'_orders": 0.94, "ligand's_intrinsic_charge_e": -0.38}, {"ligand": "OiPr", "count": 2, "distances_Å": {"Mo–O": 1.956}, "bond_order": 0.78, "relaxed_force_constant_N_per_m": 287, "ligand's_intrinsic_charge_e": -0.46}, {"ligand": "OiPr", "count": 1, "binds": "bridging", "distances_Å": {"Mo–O": [1.969, 2.206]}, "sum_of_those_bonds'_orders": 0.94, "ligand's_intrinsic_charge_e": -0.37}], "angles_degrees": {"O–Mo–O": [75, 86, 90, 94, 95, 100, 118, 120, 173]}, "distance_between_the_centres_Å": 3.323, "bond_order_between_the_centres": 0.02, "centre's_charge_e": {"intrinsic": 1.55, "Bader": 2.27}, "centre's_intrinsic_spin_population": 1.79, "dipole_moment_D": 0.15, "highest_filled_level_eV": -5.01, "orbital_gap_eV": 3.86, "zero_point_energy_kJ_per_mol": 2069.1, "entropy_at_298_K_J_per_mol_K": 1130, "strongest_harmonic_infrared_bands_[cm⁻¹,km/mol]": [[591, 420], [994, 390], [1139, 390], [1160, 307], [3131, 469]], "atoms_Å": "Mo 0.000 0.000 0.000; C 2.693 -1.253 -2.944; C 1.601 -0.302 -2.501; C 1.898 1.136 -2.872; O 1.477 -0.423 -1.088; H 2.811 -1.223 -4.029; H 3.645 -0.977 -2.484; H 2.453 -2.276 -2.651; H 0.652 -0.592 -2.959; H 2.826 1.467 -2.400; H 1.083 1.784 -2.548; H 2.005 1.240 -3.953; C -0.865 3.500 -0.353; C -0.991 2.756 0.957; C -2.381 2.216 1.206; O -0.027 1.688 1.017; H -1.109 2.837 -1.183; H -1.550 4.350 -0.365; H 0.150 3.877 -0.492; H -0.727 3.421 1.787; H -3.102 3.036 1.240; H -2.676 1.536 0.405; H -2.410 1.689 2.159; C -0.758 -3.589 1.192; C -1.224 -2.211 1.612; C -2.633 -2.219 2.169; O -1.209 -1.350 0.486; H 0.254 -3.547 0.785; H -1.420 -3.990 0.422; H -0.758 -4.275 2.042; H -0.547 -1.817 2.377; H -2.692 -2.849 3.058; H -2.938 -1.207 2.440; H -3.332 -2.600 1.423; C -2.176 -1.299 -2.713; C -2.381 -0.038 -1.891; C -3.151 1.014 -2.669; O -1.147 0.507 -1.502; H -3.134 -1.745 -2.991; H -1.627 -1.068 -3.629; H -1.611 -2.036 -2.140; H -2.960 -0.312 -0.997; H -2.585 1.311 -3.555; H -4.122 0.631 -2.990; H -3.318 1.902 -2.058; Mo 1.204 1.288 2.817; C -1.860 1.895 5.614; C -0.619 1.153 5.165; C -0.769 -0.350 5.286; O -0.378 1.508 3.808; H -2.073 1.688 6.664; H -2.723 1.586 5.019; H -1.728 2.971 5.493; H 0.238 1.470 5.766; H -1.590 -0.700 4.656; H 0.154 -0.846 4.980; H -0.981 -0.635 6.318; C 2.343 -2.187 2.927; C 2.408 -1.322 1.689; C 3.747 -0.643 1.507; O 1.363 -0.329 1.704; H 2.487 -1.578 3.820; H 3.127 -2.946 2.886; H 1.383 -2.700 2.997; H 2.206 -1.927 0.801; H 4.540 -1.388 1.417; H 3.974 -0.006 2.365; H 3.739 -0.037 0.601; C 3.119 4.963 2.175; C 2.368 3.781 1.599; C 3.011 3.247 0.336; O 2.341 2.767 2.589; H 2.639 5.313 3.090; H 4.145 4.674 2.415; H 3.148 5.788 1.460; H 1.342 4.093 1.375; H 3.041 4.014 -0.440; H 2.453 2.394 -0.051; H 4.034 2.926 0.546; C 3.030 2.415 5.847; C 3.415 1.291 4.900; C 4.222 0.218 5.608; O 2.270 0.696 4.345; H 3.917 2.902 6.259; H 2.437 2.023 6.677; H 2.442 3.168 5.320; H 4.029 1.725 4.097; H 3.622 -0.238 6.399; H 5.124 0.639 6.057; H 4.518 -0.567 4.910"}}, {"species": "Mo(OiPr)4", "name": "tetraisopropoxomolybdenum", "formula": "C12H28MoO4", "spin": "triplet", "⟨S²⟩_in_ωB97M-V": 2.007, "spins_tried": ["singlet", "triplet"], "electronic_energies_of_other_low_spins_over_this_one_kJ_per_mol": {"singlet": {"ωB97M-V": 7.9, "PBE0-D3(BJ)": 16.5, "r²SCAN-D4": 13.2, "ωB97M(2)": -4.4}}, "starts_relaxed": {"by the learned potential": 110, "by DFT, until clearly higher": 5}, "in_PBE0-D3(BJ)": {"bonds_to_the_centre": [{"ligand": "OiPr", "count": 2, "distances_Å": {"Mo–O": 1.883}, "bond_order": 0.91, "relaxed_force_constant_N_per_m": 362, "ligand's_intrinsic_charge_e": -0.38}, {"ligand": "OiPr", "count": 1, "distances_Å": {"Mo–O": 1.925}, "bond_order": 0.88, "relaxed_force_constant_N_per_m": 321, "ligand's_intrinsic_charge_e": -0.4}, {"ligand": "OiPr", "count": 1, "distances_Å": {"Mo–O": 1.897}, "bond_order": 0.87, "relaxed_force_constant_N_per_m": 349, "ligand's_intrinsic_charge_e": -0.38}], "angles_degrees": {"O–Mo–O": [94, 95, 111, 115, 116, 120]}, "centre's_charge_e": {"intrinsic": 1.54, "Bader": 2.22}, "centre's_intrinsic_spin_population": 1.77, "dipole_moment_D": 1.07, "highest_filled_level_eV": -4.99, "orbital_gap_eV": 4.12, "zero_point_energy_kJ_per_mol": 1028.8, "entropy_at_298_K_J_per_mol_K": 702, "strongest_harmonic_infrared_bands_[cm⁻¹,km/mol]": [[981, 140], [991, 382], [1142, 257], [1153, 276], [3129, 228]], "atoms_Å": "Mo 0.000 0.000 0.000; C 3.944 1.175 -0.226; C 2.551 1.358 -0.790; C 2.555 1.602 -2.285; O 1.803 0.182 -0.513; H 3.901 0.991 0.848; H 4.437 0.325 -0.701; H 4.548 2.068 -0.400; H 2.061 2.204 -0.295; H 3.003 0.752 -2.806; H 3.128 2.499 -2.530; H 1.535 1.736 -2.650; C 0.270 0.947 3.342; C -0.658 -0.185 2.949; C -2.108 0.248 2.890; O -0.262 -0.744 1.704; H 1.305 0.602 3.366; H 0.011 1.331 4.331; H 0.191 1.765 2.622; H -0.558 -0.999 3.677; H -2.230 1.062 2.171; H -2.745 -0.583 2.584; H -2.447 0.602 3.866; C -1.780 3.713 0.511; C -1.554 2.514 -0.390; C -1.483 2.907 -1.853; O -0.346 1.893 -0.001; H -2.710 4.224 0.253; H -0.955 4.420 0.403; H -1.832 3.409 1.557; H -2.388 1.809 -0.262; H -1.328 2.023 -2.472; H -0.654 3.600 -2.013; H -2.407 3.394 -2.173; C -1.002 -1.407 -3.443; C -1.360 -1.634 -1.989; C -0.448 -2.656 -1.330; O -1.319 -0.393 -1.305; H -1.098 -2.329 -4.020; H 0.030 -1.054 -3.524; H -1.658 -0.654 -3.881; H -2.394 -1.994 -1.925; H -0.528 -3.626 -1.824; H 0.602 -2.347 -1.405; H -0.708 -2.800 -0.278"}}], "notes_on_the_results": {"doubts": ["The methods disagree on the spin of [Mo(OiPr)4]2: the broken-symmetry singlet (a mixture of spins, with ⟨S²⟩ = 1.15 in ωB97M-V) is lower in PBE0-D3(BJ) and r²SCAN-D4 and ωB97M(2). Every value is for the quintet.", "The methods disagree on the spin of Mo(OiPr)4: the singlet is lower in ωB97M(2). Every value is for the triplet."], "remarks": ["The dimer is bridged by 2 OiPr."]}, "run_times": ["search over shapes, conformers and spins, with the learned potential OrbMol-v2, 2 runs (45 to 90 atoms): 1,410 to 6,223 s each on 4 vCPUs (AMD EPYC).", "PBE0-D3(BJ) relaxations and vibrations, in the DFT code (90 atoms): 1,183 s on one H200.", "single points in four functionals, with PBE0's charges and bond orders, in the DFT code, 2 runs (90 atoms): 152 to 223 s each on one H200.", "PBE0-D3(BJ) relaxations and vibrations, in the DFT code (45 atoms): 5,708 s on 16 vCPUs (AMD EPYC).", "single points in four functionals, with PBE0's charges and bond orders, in the DFT code, 2 runs (45 atoms): 425 to 846 s each on 16 vCPUs (AMD EPYC).", "PBE0 single points without and with spin–orbit coupling, in the DFT code (90 atoms): 3,103 s on 32 vCPUs (AMD EPYC).", "PBE0 single points without and with spin–orbit coupling, in the DFT code (45 atoms): 262 s on 16 vCPUs (AMD EPYC)."]}